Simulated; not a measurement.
{"conductor": "Mo (bcc)", "grain_boundary": "asymmetric 61.9° boundary (1 -5 5)/(-7 -1 1) (Σ17)", "guest": "O", "series": ["One O atom in each repeat of the asymmetric 61.9° boundary (1 -5 5)/(-7 -1 1) (Σ17) of Mo (bcc)"], "method_of_the_energies": "Plane-wave PAW DFT in our DFT code, at 0 K, without vibrations or spin–orbit coupling. The periodic cell has 276 atoms, and two boundaries about 15 Å apart, which an inversion makes alike. r²SCAN relaxed its atoms (to 0.015 eV/Å, on a coarser mesh, and without the program's test for saddles) and its third vector. The energies are single points on a mesh of 14 k-points in the whole zone, in a single layer along the normal, with a Gaussian smearing of 0.15 eV extrapolated to none, and with the search for lower electronic states on. Those in PBEsol and RPBE are on r²SCAN's structures, scaled evenly to each method's own bulk volume. The plane waves fade out smoothly around 540 eV in r²SCAN, 510 eV in PBEsol and 510 eV in RPBE. The segregation energy is the cost of moving the guest to the boundary from the perfect crystal, so a negative one favours the boundary. In the perfect crystal the guest has the lowest of 3 forms that r²SCAN relaxed, in holes that a learned potential proposed or in an atom's place. That cell is fixed, and has 144 sites and 64 k-points. Any of the host's atoms that are gained or lost count at the bulk's energy. The clean boundary has the same cutoffs and k-points.", "method_of_the_resistance": "Landauer transmission at zero bias between two semi-infinite perfect crystals, from plane-wave PAW DFT in our DFT code, in r²SCAN, PBEsol and LAK (the meta-GGA of Lebeda, Aschebrock and Kümmel), all on one structure. The junction's potential comes from a slab of 411 atoms, with about 15 Å or more of each crystal, k-points that span 38 Å or more, a Gaussian smearing of 0.1 eV and no search for lower electronic states. Each crystal's potential comes from a bulk run of its own. The plane waves fade out smoothly around 540 eV in r²SCAN, 510 eV in PBEsol and 570 eV in LAK. The conductance per area, G, is averaged over the electrons' energies at 300 K, with the atoms at rest, and is summed over 38 inequivalent k-points in r²SCAN, on a fixed mesh of 12×6. With G₁ and G₂ the perfect crystals' ballistic conductances, the specific resistance is 1/G − (1/G₁ + 1/G₂)/2, a formula that takes the arriving electrons' directions to be randomised. 1 fΩ m² is 10⁻¹⁵ Ω m². The junction is one boundary of the periodic cell, cut midway to the next on each side, and not relaxed again. The program's second, refined self-consistent run was left out.", "structure_found_by": "The clean boundary is the lowest that r²SCAN relaxed after a search on learned potentials. The learned potential PET-MAD relaxed one O atom in each of 236 of the boundary's holes, which gave 60 unlike sites that lie within 4 Å of its plane and beside a disturbed atom. This series takes that potential's three lowest, and others spread evenly over its ranks. This one was number 57 from the lowest, and r²SCAN relaxed it, with no annealing. The guests repeat with the cell.", "tests": "For three lone O and C atoms at such boundaries in Ru and Cu, finer meshes at the boundary changed the segregation energy by at most 0.025 eV (2.5%). A finer sum over k-points, with 15 Å of each crystal in place of 11, changed the added resistance by at most 3% of itself. Thicker grains weren't tested with a guest. Without one, grains about 1.7 times as thick changed the resistance by 7% in MoSi2, by 4% in Cu and by under 2% in seven other conductors. On 15 ordered grain boundaries in 11 conductors, 25 Å of each crystal in the slab changed the resistance by at most 0.5%. As a second code, SIESTA with TBtrans repeated 21 of our smaller general boundaries and faults in PBEsol, on the same structures and by the same formula. Of those, 9 had guests, and all were drawn at random. Our DFT code's whole resistance differed from SIESTA's by a median 0.9%, and by at most 19%.", "lab_check": "We found no usable measurement of what a known amount of an impurity adds to a boundary's resistance. On elemental metals' clean boundaries this method missed its lab check, as in earlier studies, since real polycrystals resisted up to several times as much. These energies haven't been compared with measurements.", "geometry": {"chosen": "At random, from the boundaries with unlike planes on the two sides that fit a small periodic cell, are turned by over 15° and lie over 10° from a symmetric one, leaving out those near Σ3 to Σ11. It stands for a general boundary, but isn't a draw from a real film's.", "lower grain": {"plane": "(1 -5 5)", "along_x": "[0 -1 -1]"}, "upper grain": {"plane": "(-7 -1 1)", "along_x": "[0 -1 -1]"}, "disorientation_deg": 61.9, "that_smallest_equivalent_rotation's_axis_from_the_boundary's_normal_deg": 37, "sigma": 17, "largest_strain_of_either_grain_in_the_plane_percent": 0.0, "r²SCAN_lattice_constants_A": [3.151, 3.151, 3.151]}, "guests_per_nm2": 0.71, "segregation_energy_eV": {"r²SCAN": -0.53, "PBEsol": -0.56, "RPBE": -0.45}, "resistance": {"r²SCAN": {"specific_resistance_fOhm_m2": 0.99, "conductance_per_fOhm_m2": 0.549, "perfect_crystal's_ballistic_conductance_per_fOhm_m2": {"lower grain": 1.17, "upper grain": 1.24}, "percent_of_channels_reflected": {"lower grain": 53.1, "upper grain": 55.6}, "percent_that_must_reflect_for_want_of_a_channel_at_the_same_wavevector_of_this_cell": {"lower grain": 4.0, "upper grain": 9.0}, "change_in_the_resistance_on_every_other_k_point_percent": -0.2}, "PBEsol": {"specific_resistance_fOhm_m2": 0.944, "conductance_per_fOhm_m2": 0.5719, "perfect_crystal's_ballistic_conductance_per_fOhm_m2": {"lower grain": 1.21, "upper grain": 1.28}, "percent_of_channels_reflected": {"lower grain": 52.8, "upper grain": 55.2}, "percent_that_must_reflect_for_want_of_a_channel_at_the_same_wavevector_of_this_cell": {"lower grain": 4.0, "upper grain": 9.0}, "change_in_the_resistance_on_every_other_k_point_percent": 0.1}, "LAK": {"specific_resistance_fOhm_m2": 1.05, "conductance_per_fOhm_m2": 0.5237, "perfect_crystal's_ballistic_conductance_per_fOhm_m2": {"lower grain": 1.13, "upper grain": 1.2}, "percent_of_channels_reflected": {"lower grain": 53.7, "upper grain": 56.3}, "percent_that_must_reflect_for_want_of_a_channel_at_the_same_wavevector_of_this_cell": {"lower grain": 4.0, "upper grain": 10.0}, "change_in_the_resistance_on_every_other_k_point_percent": 0.5}}, "its_range_across_methods_as_percent_of_their_mean": 10.7, "resistivity_that_one_such_boundary_across_a_line_every_10_nm_would_add_uOhm_cm": {"r²SCAN": 9.9, "PBEsol": 9.44, "LAK": 10.5}, "the_clean_boundary": {"r²SCAN_energy_J_m2": 1.98, "specific_resistance_fOhm_m2": {"r²SCAN": 0.952, "PBEsol": 0.899, "LAK": 1.02}}, "added_resistance": {"fOhm_m2": {"r²SCAN": 0.038, "PBEsol": 0.046, "LAK": 0.026}, "as_percent_of_the_clean": {"r²SCAN": 4.0, "PBEsol": 5.1, "LAK": 2.5}, "agreement": "Every method has the resistance rise.", "fOhm_m2_on_every_other_k_point": {"r²SCAN": 0.034, "PBEsol": 0.05, "LAK": 0.016}}, "the_boundary": {"about": "In r²SCAN, against the perfect crystal with as many atoms. An atom is disturbed if its dozen or so nearest neighbours lie, as a root mean square, over 0.27 Å from their places on either side. Those counts, the distances and the holes are of the host's atoms alone. A guest's neighbours reach to 1.25 times its shortest bond to another element, allowing for the atoms' sizes.", "guests": [{"height_over_the_boundary's_plane_A": -1.8, "neighbours_A": [["Mo", 2.06], ["Mo", 2.08], ["Mo", 2.14], ["Mo", 2.18], ["Mo", 2.18], ["Mo", 2.19]], "Voronoi_volume_A3": 9.9, "Bader_charge_e": -1.28}], "the_guest_in_the_bulk": {"sort": "an added atom", "neighbours_A": [["Mo", 1.94], ["Mo", 1.94], ["Mo", 2.12], ["Mo", 2.2], ["Mo", 2.28], ["Mo", 2.42]], "Voronoi_volume_A3": 9.8, "Bader_charge_e": -1.28}, "farthest_that_a_host_atom_moved_A": 1.14, "with_the_guests": {"repeat's_area_A2": 141.8, "excess_volume_A3_per_A2": 0.26, "disturbed_atoms_per_nm2": 31.7, "thickness_of_their_layer_A": 6.6, "change_in_pairs_within_3.8_A_per_nm2": {"Mo–Mo": -6.3}, "shortest_distances_A": {"Mo–Mo": {"here": 2.37, "in_the_bulk": 2.73}}, "roomiest_hole's_distance_to_its_atoms_A": {"here": 2.19, "in_the_bulk": 1.76}}, "clean": {"repeat's_area_A2": 141.8, "excess_volume_A3_per_A2": 0.24, "disturbed_atoms_per_nm2": 29.6, "thickness_of_their_layer_A": 5.2, "change_in_pairs_within_3.8_A_per_nm2": {"Mo–Mo": -5.6}, "shortest_distances_A": {"Mo–Mo": {"here": 2.39, "in_the_bulk": 2.73}}, "roomiest_hole's_distance_to_its_atoms_A": {"here": 2.19, "in_the_bulk": 1.76}}}, "structure": {"repeat_in_the_plane_A": [[8.9117, 0.0, 0.0], [2.2279, 15.9106, 0.0]], "lower_crystal": {"fills_the_heights_below_A": -0.11, "vectors_A": [[-4.4558, 0.0, 0.0], [-2.2279, -15.9106, 0.0], [2.2279, 1.5599, 0.2206]], "atoms_A": [["Mo", 7.798, 7.955, 0.0]]}, "atoms_between_A": [["Mo", 7.796, 7.955, 0.0], ["Mo", 3.344, 7.956, 0.0], ["Mo", 5.561, 9.516, 0.231], ["Mo", 10.016, 9.517, 0.231], ["Mo", 7.784, 11.077, 0.459], ["Mo", 3.324, 11.077, 0.462], ["Mo", 5.554, 12.637, 0.69], ["Mo", 10.011, 12.637, 0.69], ["Mo", 3.33, 14.192, 0.903], ["Mo", 7.788, 14.191, 0.904], ["Mo", 10.029, 15.75, 1.102], ["Mo", 5.567, 15.754, 1.11], ["Mo", 5.58, 1.404, 1.3], ["Mo", 1.132, 1.404, 1.307], ["Mo", 7.816, 2.968, 1.511], ["Mo", 3.351, 2.97, 1.516], ["Mo", 5.585, 4.533, 1.744], ["Mo", 1.134, 4.529, 1.753], ["Mo", 7.812, 6.086, 1.973], ["Mo", 3.348, 6.083, 1.979], ["Mo", 1.116, 7.647, 2.201], ["Mo", 5.57, 7.646, 2.205], ["Mo", 7.79, 9.208, 2.419], ["Mo", 3.332, 9.211, 2.42], ["Mo", 5.547, 10.771, 2.665], ["Mo", 10.003, 10.771, 2.667], ["Mo", 7.77, 12.326, 2.909], ["Mo", 3.315, 12.332, 2.91], ["Mo", 5.553, 13.879, 3.125], ["Mo", 10.017, 13.877, 3.127], ["Mo", 7.8, 15.435, 3.31], ["Mo", 3.346, 15.445, 3.332], ["Mo", 7.828, 1.093, 3.488], ["Mo", 3.366, 1.098, 3.505], ["Mo", 5.573, 2.675, 3.682], ["Mo", 1.151, 2.669, 3.725], ["Mo", 7.833, 4.239, 3.945], ["Mo", 3.37, 4.228, 3.965], ["Mo", 5.585, 5.781, 4.212], ["Mo", 1.132, 5.767, 4.232], ["Mo", 7.806, 7.303, 4.393], ["Mo", 3.34, 7.305, 4.392], ["Mo", 10.02, 8.881, 4.594], ["Mo", 5.561, 8.884, 4.596], ["Mo", 3.303, 10.48, 4.843], ["Mo", 7.759, 10.473, 4.843], ["Mo", 5.518, 12.017, 5.148], ["Mo", 9.97, 12.019, 5.148], ["Mo", 7.767, 13.562, 5.373], ["Mo", 3.309, 13.573, 5.391], ["Mo", 5.568, 15.123, 5.511], ["Mo", 10.033, 15.127, 5.53], ["Mo", 5.641, 0.785, 5.657], ["Mo", 1.204, 0.794, 5.731], ["Mo", 7.747, 2.397, 5.746], ["Mo", 3.459, 2.381, 5.881], ["Mo", 5.643, 3.959, 6.144], ["Mo", 1.207, 3.938, 6.226], ["Mo", 3.352, 5.504, 6.465], ["Mo", 7.824, 5.49, 6.488], ["Mo", 3.341, 8.472, 6.597], ["Mo", 7.796, 8.464, 6.598], ["Mo", 5.591, 6.987, 6.835], ["Mo", 1.135, 6.974, 6.865], ["Mo", 5.489, 10.053, 7.015], ["Mo", 9.942, 10.048, 7.016], ["O", 0.35, 2.207, 7.156], ["Mo", 7.667, 11.649, 7.386], ["Mo", 3.206, 11.652, 7.386], ["Mo", 9.919, 13.309, 7.657], ["Mo", 5.466, 13.299, 7.658], ["Mo", 7.814, 14.925, 7.764], ["Mo", 3.539, 0.576, 7.782], ["Mo", 3.357, 14.91, 7.796], ["Mo", 7.95, 0.597, 7.805], ["Mo", 5.78, 2.087, 8.043], ["Mo", 3.543, 3.603, 8.275], ["Mo", 7.951, 3.551, 8.289], ["Mo", 1.74, 1.993, 8.668], ["Mo", 5.561, 5.073, 8.774], ["Mo", 1.086, 5.063, 8.82], ["Mo", 3.067, 9.14, 8.881], ["Mo", 7.525, 9.14, 8.881], ["Mo", 9.767, 11.156, 9.316], ["Mo", 5.307, 11.146, 9.318], ["Mo", 7.606, 6.497, 9.447], ["Mo", 3.144, 6.499, 9.475], ["Mo", 7.515, 13.194, 9.665], ["Mo", 3.063, 13.197, 9.671], ["Mo", 9.657, 15.306, 9.971], ["Mo", 5.216, 15.281, 9.986], ["Mo", 5.275, 8.571, 10.183], ["Mo", 9.728, 8.575, 10.189], ["Mo", 4.758, 1.731, 10.321], ["Mo", 9.08, 1.725, 10.422], ["Mo", 7.477, 10.805, 10.776], ["Mo", 3.021, 10.803, 10.777], ["Mo", 7.395, 4.015, 10.778], ["Mo", 2.944, 4.016, 10.803], ["Mo", 9.67, 12.954, 11.173], ["Mo", 5.217, 12.944, 11.178], ["Mo", 5.221, 6.144, 11.248], ["Mo", 9.682, 6.144, 11.255], ["Mo", 7.366, 15.147, 11.482], ["Mo", 2.913, 15.142, 11.501], ["Mo", 7.449, 8.275, 11.773], ["Mo", 2.993, 8.28, 11.778], ["Mo", 2.808, 1.453, 11.839], ["Mo", 7.24, 1.436, 11.939], ["Mo", 5.108, 3.657, 12.28], ["Mo", 5.216, 10.454, 12.287], ["Mo", 9.67, 10.452, 12.287], ["Mo", 0.654, 3.66, 12.306], ["Mo", 7.424, 12.656, 12.718], ["Mo", 2.969, 12.656, 12.723], ["Mo", 7.397, 5.833, 12.765], ["Mo", 2.945, 5.839, 12.777], ["Mo", 5.151, 14.861, 13.07], ["Mo", 9.608, 14.849, 13.082], ["Mo", 5.187, 7.982, 13.283], ["Mo", 9.64, 7.982, 13.287], ["Mo", 0.661, 1.142, 13.43], ["Mo", 5.103, 1.14, 13.433], ["Mo", 7.418, 10.147, 13.792], ["Mo", 2.962, 10.147, 13.796], ["Mo", 2.903, 3.324, 13.86], ["Mo", 7.356, 3.333, 13.876], ["Mo", 9.642, 12.342, 14.23], ["Mo", 5.183, 12.344, 14.231], ["Mo", 5.162, 5.498, 14.346], ["Mo", 9.621, 5.497, 14.348], ["Mo", 7.383, 14.55, 14.58], ["Mo", 2.929, 14.551, 14.586], ["Mo", 2.945, 7.665, 14.863], ["Mo", 7.4, 7.663, 14.863], ["Mo", 2.902, 0.84, 14.95], ["Mo", 7.358, 0.835, 14.969], ["Mo", 5.183, 9.842, 15.352], ["Mo", 9.642, 9.837, 15.354]], "upper_crystal": {"fills_the_heights_above_A": 15.37, "vectors_A": [[-4.4558, 0.0, 0.0], [2.228, -15.9106, 0.0], [0.0, -6.8634, 0.2206]], "atoms_A": [["Mo", 9.614, 3.002, 15.481]]}}, "run_times": ["relaxations of the guest in the boundary's holes, on the learned potential PET-MAD (276 atoms): 1,483 s on 32 vCPUs (AMD EPYC).", "r²SCAN relaxation of the boundary with its guest, in our DFT code (276 atoms): 33 s on one H200.", "r²SCAN single points of the grains' perfect crystals, in our DFT code (1 atoms): 9 s on one H200.", "r²SCAN relaxation of the clean boundary, in our DFT code (274 atoms): 12 s on one H200.", "relaxations of the guest in the perfect crystal's holes, on the learned potential PET-MAD (145 atoms): 72 s on 32 vCPUs (AMD EPYC).", "r²SCAN relaxation of the guest in the perfect crystal, in our DFT code, 3 runs (144 to 145 atoms): 22 to 33 s each on one H200.", "r²SCAN single point of the perfect supercell, in our DFT code, 2 runs (144 atoms): 8 to 79 s each on one H200.", "r²SCAN single point of the guest in the perfect crystal, in our DFT code (145 atoms): 90 s on one H200.", "PBEsol relaxation of the bulk, in our DFT code (1 atoms): 7 s on 16 vCPUs (AMD EPYC).", "PBEsol single point of the guest in the perfect crystal, in our DFT code (145 atoms): 57 s on one H200.", "PBEsol single point of the perfect supercell, in our DFT code (144 atoms): 38 s on one H200.", "RPBE relaxation of the bulk, in our DFT code (1 atoms): 9 s on 16 vCPUs (AMD EPYC).", "RPBE single point of the guest in the perfect crystal, in our DFT code (145 atoms): 58 s on one H200.", "RPBE single point of the perfect supercell, in our DFT code (144 atoms): 38 s on one H200.", "r²SCAN single point of the bicrystal with its guests, in our DFT code (276 atoms): 163 s on one H200.", "r²SCAN single points of the grains' perfect crystals, in our DFT code (1 atoms): 15 s on one H100.", "PBEsol single point of the bicrystal with its guests, in our DFT code (276 atoms): 85 s on one H200.", "PBEsol single points of the grains' perfect crystals, in our DFT code (1 atoms): 26 s on one H200.", "RPBE single point of the bicrystal with its guests, in our DFT code (276 atoms): 100 s on one H200.", "RPBE single points of the grains' perfect crystals, in our DFT code (1 atoms): 10 s on one H200.", "r²SCAN single point of the bicrystal, in our DFT code (274 atoms): 152 s on one H200.", "PBEsol single point of the bicrystal, in our DFT code (274 atoms): 77 s on one H200.", "RPBE single point of the bicrystal, in our DFT code (274 atoms): 82 s on one H200.", "r²SCAN transmission in our DFT code, 2 runs (410 to 411 atoms): 492 to 498 s each on one H200.", "PBEsol transmission in our DFT code, 2 runs (410 to 411 atoms): 430 to 434 s each on one H200.", "LAK transmission in our DFT code, 2 runs (410 to 411 atoms): 513 to 518 s each on one H200.", "r²SCAN relaxation of the boundary with its guests taken out again, in our DFT code (274 atoms): 33 s on one H200."]}